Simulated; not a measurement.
{"formula": "WSe2", "space_group": "R3m", "property": "point defect", "of": {"defect": "interstitial W"}, "method": {"name": "HSE06 supercell at one k-point, with the atoms held where r²SCAN+rVV10 left them after a search in PBEsol, and corrected for its size, with a higher spin's energy counted from its closed shell's by a second code", "program": "VASP 6.6.1, with our DFT code for the band gap and the permittivities, our DFT code for the step to the valence-band top, our DFT code for the energy of a higher spin against its closed shell, and pydefect 0.10.1 for the correction", "known_error": "This sort of defect wasn't checked systematically, but donors' levels deeper than 0.1 eV were 0.3 eV from measured ones on average, and anion vacancies' 0.5 eV. Any check of this hybrid's levels against measurement, here or in the notes, used r²SCAN's step from the supercell's highest filled level to the valence-band top. None was repeated with the hybrid's own step, which is used here. That step is calculated in our DFT code, and is taken to be the same in VASP. None of those checks against measurement had a state whose energy was counted from its closed shell's by a second code, as one is here."}, "notes": ["Charges from +4 to 0 were calculated, in a supercell of 48 atoms whose images lie 10.1 Å apart. There, at one mean-value k-point, away from Γ, VASP relaxed 21 defect structures with PBEsol, and then, with r²SCAN+rVV10, the best at each charge that the defect held. A relaxation stops, often at its first step in the second functional, once it is predicted to gain under 4 meV more in the first or 8 meV in the second, and that gain is counted. One that runs out of steps may have up to 50 meV left. The size correction (after Kumagai and Oba) uses a static permittivity of 6.3 to 14.6 by axis.", "The remaining notes are on the crystal's structure and ground state.", "The gap in r²SCAN+rVV10 is typically 20 to 30% too narrow, by our tests.", "With spin–orbit coupling a gap in r²SCAN+rVV10 is usually too narrow, so it needn't be nearer the real one than the gap without."], "caution": "Some of these results are doubtful; see the notes after them.", "values": {"host_band_gap_eV": 1.54, "stable_charges": [2, 1, 0], "further_charges_may_be_stable": true, "transition_levels": [{"charges": "+2/+1", "above_valence_band_eV": 0.52, "below_conduction_band_eV": 1.02}, {"charges": "+1/0", "above_valence_band_eV": 1.03, "below_conduction_band_eV": 0.51}]}, "structure": {"cell": {"a": 3.302, "c": 19.741}, "sites": [["W", "3a", 0, 0, 0], ["Se", "3a", 0, 0, 0.2491], ["Se", "3a", 0, 0, 0.4177]], "relaxed_in": "r²SCAN+rVV10", "starting_structure": "a calculated one from the Alexandria database"}, "ground_state": {"method": "r²SCAN+rVV10", "program": "our DFT code", "energy_above_hull_meV_per_atom": 0, "magnetic_order": "none"}, "notes_on_the_results": {"notes": ["VASP then ran HSE06 on four of the defect's structures and on the perfect cell, with the atoms held. Those are the states that were stable in r²SCAN or might become so, with any other spin that lay lowest in PBEsol but that neither of the two could hold, and the hybrid hasn't tested any other charge. The valence-band top is the perfect cell's highest level, moved by HSE06's own step from its k-point to the true top, and the gap of 1.5 eV is HSE06's by our DFT code. These values leave out spin–orbit coupling, which narrows the ground state's gap by 0.15 eV. The step from the perfect cell's highest filled level to the valence-band top is 0.49 eV, by two HSE06 runs in our DFT code on r²SCAN+rVV10's structures: the perfect supercell at its one k-point, and the crystal's own cell on a k-mesh. Having only one k-point shifts that level, usually downwards through the exact exchange, and counting the step from it cancels that error.", "As the Fermi level rises through the gap, the defect's charge goes from +2 to +1, then 0. (+2/+1) lies 0.52 eV above the valence-band top and 1.02 eV below the conduction-band bottom. (+1/0) lies 1.03 eV above the valence-band top and 0.51 eV below the conduction-band bottom. No negative state was found to be stable in the gap.", "Counting from the valence-band top, the study from r²SCAN+rVV10's energies, in the same gap, has (+2/+1) at 0.39 eV; (+1/0) at 0.88 eV.", "At a charge of +2, with two unpaired electrons and 59% of the atoms' spin on one W, it has 6 Se at 2.47 to 2.61 Å. At a charge of +1, with one unpaired electron and 53% of the atoms' spin on one W, it has 6 Se at 2.45 to 2.61 Å. At a charge of 0, it has 6 Se at 2.43 to 2.63 Å and 1 W at 2.94 Å.", "Where a closed shell's last filled and first empty orbitals lay close in energy and were at least partly localised, our DFT code relaxed it in r²SCAN+rVV10 both without spin and as a triplet. For the charge of +2, where they lay 0.61 eV apart, the triplet was then relaxed in VASP too, and there it lies 0.02 eV higher than the closed shell. So the spin at +2 is unsure in r²SCAN+rVV10. For the charge of 0, where they lay 0.53 eV apart, the triplet puts an electron into the conduction band, and so isn't counted as a state of the defect; its total energy is 0.24 eV higher than the closed shell's. Our DFT code then ran HSE06 on both spins, each held at its own structure in r²SCAN+rVV10. The higher spin's energy is VASP's for the closed shell plus our DFT code's difference, and its atoms' spins are our DFT code's, by Hirshfeld's partition. In HSE06 the triplet at +2 is 0.01 eV lower than the closed shell, and takes its place. That is too near for HSE06 to settle the spin. In HSE06 the triplet at 0 puts a carrier into a band. At the closed shell's structure instead, the triplet puts a carrier into a band. No state with opposed spins and no net moment was sought.", "Where W has a partly filled d or f shell, its levels are less sure, since its structures and spins come from semilocal functionals, and a hybrid too can misplace such a shell. No run was made at a negative charge, since the search stops where PBEsol shows no level of the defect's own for more electrons, so such a state isn't ruled out.", "Each charge's spin was chosen at a k-point that splits degenerate levels, and in PBEsol unless another came close there or a triplet was run as above, so a higher one may be the true one. Only its likeliest places were calculated, so a lower one may have been missed. Only the nearest neighbours are listed, so longer bonds may be left out."]}, "run_times": {"this_property": ["Our DFT code, r²SCAN single point, 2 runs (3 atoms): 5 s (196 k-points) and 8 s (722 k-points) on 4 vCPUs (AMD EPYC).", "Our DFT code, r²SCAN single point with band energies, 4 runs (3 atoms): from 5 s (196 k-points, bands at 26 k-points) to 8 s (196 k-points, bands at 112 k-points) on 4 vCPUs (AMD EPYC), summing to 24 s.", "Our DFT code, HSE06 single point with band energies (3 atoms, 256 k-points, bands at 4 k-points): 21 s on 16 vCPUs (AMD EPYC).", "Our DFT code, r²SCAN DFPT Γ-point phonons, permittivity and Born charges with their ground state (3 atoms, 256 k-points, further k-points of its own for the field's response): 15 s on 4 vCPUs (AMD EPYC).", "pydefect, finite-size charge corrections, 27 runs: 2 to 4 s each on 4 vCPUs, summing to 65 s.", "Our DFT code, r²SCAN+rVV10 relaxation of a supercell's atoms, to compare its spins, 4 runs (49 atoms, 1 k-point): from 50 s (2 steps) to 6.0 min (spin-polarised, 3 steps) on 4 vCPUs (Intel Xeon), summing to 12 min.", "Our DFT code, HSE06 single point of a supercell, to compare its spins, 5 runs (49 atoms, 1 k-point): from 91 s to 25 min (spin-polarised) on 4 vCPUs (Intel Xeon), summing to 55 min.", "Our DFT code, HSE06 single point of the perfect supercell for the step to the valence-band top (48 atoms, 1 k-point): 32 s on 16 vCPUs (Intel Xeon).", "Our DFT code, HSE06 single point with band edges for the step to the valence-band top (3 atoms, 324 k-points): 14 s on 16 vCPUs (Intel Xeon).", "Its runs, timed or not, include those on the perfect crystal, and the semilocal search for the defect's structures."]}}